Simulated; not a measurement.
{"formula": "Ti4IrAg", "space_group": "P4/mmm", "property": "relaxed structure and formation energy", "method": {"name": "r²SCAN", "program": "dft", "known_error": "On alloys and other crystals with few anions or none in our tests, it missed measured formation enthalpies by 0.05 eV per atom and volumes by 1.5% on average. Its competing phases and elements may have used any of our builds. Put on one zero, their energies agreed within 0.13 meV per atom in nine of ten, but about one magnetic run in fifty ended in another state."}, "notes": ["A learned potential took the relaxation's first steps, and DFT finished it. No distortion of lower symmetry was looked for, except any that an order of spins or orbitals brings, so the crystal may be unstable against one.", "The values with spin–orbit coupling rest on a further run, with no atom moved. All the others leave it out.", "The hull is built from a list of measured and predicted phases of these elements, in the same method. Most of those were relaxed by a learned potential and then loosely by DFT, which in a few left the potential's cell as it was.", "In our tests the cohesive energies of 22 transition metals missed by 0.4 eV per atom on average, and a compound carries its elements' errors in proportion.", "The states at the Fermi level are averaged over about 0.1 eV.", "A label such as Ti1 counts that element's sites, in the structure's order.", "The formation energy is relative to ω-Ti (lower in r²SCAN than its usual form), fcc Ir and fcc Ag.", "Our list of phases has no other structure of this formula, so none was compared."], "values": {"formation_energy_eV_per_atom": -0.398, "energy_above_hull_meV_per_atom": 30, "cohesive_energy_eV_per_atom": 5.19, "band_gap_eV": 0.0, "states_at_fermi_level_per_eV_per_atom": 0.51, "unenhanced_sommerfeld_coefficient_mJ_per_K2_per_mol_of_atoms": 1.2, "density_g_per_cm3": 8.35, "volume_Å3_per_atom": 16.29, "magnetic_order": "none", "formation_energy_with_spin_orbit_eV_per_atom": -0.397, "band_gap_with_spin_orbit_eV": 0.0, "states_at_fermi_level_with_spin_orbit_per_eV_per_atom": 0.51, "dimensions_of_bonding": 3, "is_polar": false, "nearest_neighbours_Å": {"Ti–Ir": 2.68, "Ti–Ti": 2.79, "Ti–Ag": 2.9}, "neighbours": {"Ti1": "8 Ti (4 at 2.79 and 4 at 3.02 Å) and 4 Ag at 2.90 Å", "Ti2": "4 Ir at 2.68 Å and 9 Ti (4 at 2.79, 4 at 3.02 and 1 at 3.24 Å)", "Ir": "8 Ti at 2.68 Å and 4 Ir at 3.02 Å", "Ag": "8 Ti at 2.90 Å and 4 Ag at 3.02 Å [cuboctahedron]"}, "lowest_mixture_of_other_formulas": [{"formula": "Ti3Ir", "space_group": "Pm-3n", "share_of_atoms": 0.667, "formation_energy_eV_per_atom": -0.614, "structure_is_from": "the Materials Project"}, {"formula": "TiAg", "space_group": "P4/nmm", "share_of_atoms": 0.333, "formation_energy_eV_per_atom": -0.054, "structure_is_from": "the Materials Project"}], "energy_above_that_mixture_meV_per_atom": 30}, "structure": {"cell": {"a": 3.016, "c": 10.746}, "sites": [["Ti", "2g", 0, 0, 0.3178], ["Ti", "2h", 0.5, 0.5, 0.1507], ["Ir", "1a", 0, 0, 0], ["Ag", "1d", 0.5, 0.5, 0.5]], "relaxed_in": "r²SCAN", "before_relaxation": {"source": "a calculated one from the Open Quantum Materials Database", "space_group": "P4/mmm", "cell": {"a": 3.038, "c": 10.575}, "sites": [["Ti", "2g", 0, 0, 0.3161], ["Ti", "2h", 0.5, 0.5, 0.1519], ["Ir", "1a", 0, 0, 0], ["Ag", "1d", 0.5, 0.5, 0.5]]}}, "notes_on_the_results": {"notes": ["No lower state came from starting with parallel or opposed spins."]}, "run_times": {"relaxation_and_ground_state": ["The learned potential PET-MAD, first guess at the structure, which DFT may not use (6 atoms): 21 s on 4 vCPUs (AMD EPYC).", "r²SCAN single point, 12 runs: from 6 s (6 atoms, 324 k-points, light settings) to 26 s (12 atoms, 200 k-points, spin-polarised, light settings) on 4 vCPUs (AMD EPYC), summing to 2.6 min.", "r²SCAN relaxation (6 atoms, 392 k-points, 7 steps): 15 s on 4 vCPUs (AMD EPYC).", "r²SCAN relaxation (6 atoms, 864 k-points, 4 steps): 11 s on 16 vCPUs (AMD EPYC).", "r²SCAN single point with band energies (6 atoms, 486 k-points, bands at 207 k-points): 14 s on 4 vCPUs (AMD EPYC).", "r²SCAN single point with density of states (6 atoms, 200 k-points, 1,600-point k-mesh for the density of states): 13 s on 4 vCPUs (AMD EPYC).", "r²SCAN+SOC single point with density of states (6 atoms, 200 k-points, 1,600-point k-mesh for the density of states): 12 s on 16 vCPUs (AMD EPYC).", "Together these used 21 vCPU-minutes."]}}